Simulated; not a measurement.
{"formula": "Zr2Ir2Ge", "space_group": "C2/c", "property": "electric field gradients and quadrupole couplings", "method": {"name": "r²SCAN", "program": "dft", "known_error": "These runs use's own PAW data, which differ from the ground state's."}, "notes": ["The gradients are for atoms at rest. Vzz is the tensor's principal value of largest size. A coupling is the size of eQVzz/h, for the isotope's tabulated quadrupole moment Q (Stone, IAEA, INDC(NDS)-0833, 2021).", "Spin–orbit coupling is left out, which can move the gradients at and beside Ir. In our tests it moved some heavy elements' by next to nothing, and Bi's in Bi₂Se₃ by over half."], "caution": "Some of these results are doubtful; see the notes after them.", "structure": {"cell": {"a": 9.509, "b": 5.604, "c": 6.917, "beta": 107.27}, "sites": [["Zr", "8f", 0.1586, 0.1186, 0.1552], ["Ir", "8f", 0.1269, 0.3855, 0.48], ["Ge", "4e", 0, 0.7208, 0.25]], "relaxed_in": "r²SCAN", "starting_structure": "a calculated one from the Alexandria database"}, "values": {"sites": {"Zr": {"Vzz_1e21_V_per_m2": 5.94, "asymmetry": 0.97, "isotope": "91Zr", "quadrupole_coupling_size_MHz": 25.3, "highest_NQR_line_MHz": 6.72}, "Ir": {"Vzz_1e21_V_per_m2": 29.1, "asymmetry": 0.8, "Vzz_axis": "at 64° to its shortest bond (to Ge)", "isotope": "191Ir", "quadrupole_coupling_size_MHz": 574, "highest_NQR_line_MHz": 316}, "Ge": {"Vzz_1e21_V_per_m2": 5.33, "asymmetry": 0.2, "isotope": "73Ge", "quadrupole_coupling_size_MHz": 25.3, "highest_NQR_line_MHz": 4.2}}}, "ground_state": {"method": "r²SCAN", "program": "dft", "energy_above_hull_meV_per_atom": 80, "magnetic_order": "none"}, "notes_on_the_results": {"notes": ["By Löwdin's projections in the DFT code, Ir's d orbitals hold 8.03 electrons, and dxy + dx²−y² − (dxz + dyz)/2 − dz² is −0.09, with z along the axis of Vzz. These counts move charge from anions to cations, so they compare only between sites with like neighbours, and to about 0.03 electron. A positive imbalance makes Vzz more positive, but uneven p orbitals, which aren't counted, often outweigh it.", "The gradient at Ir is less sure than the known error says.", "At Zr and Ge, a coarser mesh of k-points may change the gradient by up to a quarter, or by 0.04 × 10²¹ V/m² where it is small.", "Where the asymmetry is near 1, Vzz's sign and axis say little."]}, "run_times": {"this_property": ["r²SCAN single point with electric field gradients (10 atoms, 2,475 k-points): 88 s on 16 vCPUs (Intel Xeon).", "r²SCAN single point with electric field gradients on a coarser k-mesh as a check (10 atoms, 1,152 k-points): 3.8 min on 4 vCPUs (Intel Xeon).", "r²SCAN single point (10 atoms, 567 k-points): 19 s on 16 vCPUs (AMD EPYC).", "Together these used 44 vCPU-minutes."]}}